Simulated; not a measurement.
{"formula": "Rb3Bi2ScSe6", "space_group": "C2/m", "property": "spin–orbit splittings at the band edges", "method": {"name": "r²SCAN with spin–orbit coupling", "program": "dft", "known_error": "In our tests on 11 semiconductors with no atom heavier than tellurium, r²SCAN's split-off energies were typically 5% under the measured ones (in Carrier and Wei, arXiv:cond-mat/0403409), while its gaps are usually too narrow, and its spin splittings have had only one test against measurement (Sakano et al., arXiv:1205.3005)."}, "notes": ["The bands, and so the gap, were made self-consistent with spin–orbit coupling, with no atom moved.", "The crystal has an inversion, which with time reversal keeps every level twofold, so no band's spins are split.", "Coordinates of k are in the reciprocal axes of the conventional cell.", "The remaining notes are on the crystal's structure and ground state.", "Without spin–orbit coupling, the gap in r²SCAN+rVV10 of a compound of Pb, Bi or Po can be far wider than the real one, as it is in PbTe and Bi₂Te₃.", "With spin–orbit coupling a gap in r²SCAN+rVV10 is usually too narrow, so it needn't be nearer the real one than the gap without."], "values": {"r²SCAN_gap_without_the_coupling_eV": 1.99, "r²SCAN_gap_with_the_coupling_eV": 1.45, "valence_top_at": "zone-boundary point k = (0.5, 0.5, −0.5)", "conduction_bottom_at": "zone-boundary point k = (0, 0, 0.5)", "valence_spin_splitting_meV": 0, "valence_spin_splitting_coefficient_α_eV_Å": 0, "conduction_spin_splitting_meV": 0, "conduction_spin_splitting_coefficient_α_eV_Å": 0}, "structure": {"cell": {"a": 7.29, "b": 12.615, "c": 8.235, "beta": 107.14}, "sites": [["Rb", "2a", 0, 0, 0], ["Rb", "4g", 0, 0.3268, 0], ["Bi", "4h", 0, 0.1659, 0.5], ["Sc", "2d", 0, 0.5, 0.5], ["Se", "4i", 0.2527, 0, 0.6997], ["Se", "8j", 0.2225, 0.343, 0.6969]], "relaxed_in": "r²SCAN+rVV10", "starting_structure": "a calculated one from the Alexandria database"}, "ground_state": {"method": "r²SCAN+rVV10", "program": "dft", "energy_above_hull_meV_per_atom": 3, "magnetic_order": "none"}, "notes_on_the_results": {"notes": ["Without the coupling, the conduction edge at the zone-boundary point k = (0, 0, 0.5) has three levels within 784 meV. With it, the second pair of levels there lies 1.03 eV higher than the first, and the third 1.34 eV higher. The closest fit to one threefold level has a split-off energy of 928 meV. That doesn't count as a value, since levels so far apart may be unrelated, and fit by chance.", "Without the coupling, the valence edge isn't a threefold level that lies clear of the other bands, so it gets no split-off energy."]}, "run_times": {"this_property": ["r²SCAN single point, 2 runs (12 atoms): 16 s (24 k-points) and 39 s (5×5×5 k-mesh) on 4 vCPUs (Intel Xeon).", "r²SCAN single point with band energies, 2 runs (12 atoms, 24 k-points): 6 s (bands at 57 k-points) and 20 s (bands at 77 k-points) on 16 vCPUs.", "r²SCAN+SOC single point with band energies (12 atoms, 24 k-points, with a search for the band edges over many further k-points): 11 s on 16 vCPUs (AMD EPYC).", "Together these used 14 vCPU-minutes."]}}